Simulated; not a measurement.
{"material": "amorphous SiO₂/largely crystalline HfO₂ with an oxide layer of Sm", "family": "dipole layers between amorphous silica and largely crystalline hafnia", "design": {"dopant": "Sm", "codopant": null, "share": 50}, "added_cations_1e14_per_cm2": {"Sm": 7.26}, "method": "Learned potentials made this structure. NEP89 quenched the two films, and PET-MAD relaxed them, and then, with every mass set to 25 u, melted the middle of the stack at 5000 K, held it at 3200 K for 4.5 ps, cooled it to 1400 K in 9 ps and then to 100 K, and relaxed it. r²SCAN in our DFT code at 500 eV (PAW, Γ point, dipole correction) then relaxed it for up to 12 steps, towards 0.12 eV/Å. Atoms tagged 0 stayed where the potentials put them, and those tagged 2 moved as one body. The undoped stacks' and crystalline oxides' values were calculated beforehand in our DFT code, with the same PAW files. A threshold shift is the vacuum step of a blank, which is the same stack with a layer of HfO₂, less this stack's. The learned potential is poor for open 4f shells, so it melted Y in place of Sm, and only the DFT relaxation tells the two apart. There Sm is trivalent, with its 4f electrons held in the core, so their levels are left out of the gap.", "check_against_measurements": "This method missed its check: for six elements, differences between mean shifts were 0.32 V off, where 0.25 was allowed and predicting no change gives 0.44. That supports a large change's direction, and not its size. The other quantities are unchecked. No measured shift was compared for Sm.", "limits": "There is no silicon channel, gate metal or fixed charge, and the layer was put at the interface by hand. The potentials have no explicit long-range electrostatics. PET-MAD's energies favour large dipoles more than r²SCAN's do, so it probably exaggerates differences between layers. The slab's free faces can set its gap. The melt's height is fixed by an assumed volume for each oxide, which the added thickness mostly repeats.", "note": "This is one small glass. Its step scatters from glass to glass by 0.6 to 1.2 V, depending on the layer, so only the mean of many is a prediction. A state's shares are as our DFT code divides it among the atoms, and another division would give other shares.", "caution": "Some of these results are doubtful; see the notes after them.", "zero_of_the_shifts": "The blank only adds HfO₂ to HfO₂, which should shift nothing, yet its vacuum step lies 0.26 ± 0.05 V from that of the stack with no layer, for an unknown cause. So the zero of these shifts is unsure by about that much, and those from the blank were mostly more negative than the measured ones.", "threshold_shift_of_all_cells_V": {"mean": -0.612, "standard_error": 0.08, "cells": 127, "mean_from_the_stack_with_no_layer": -0.344}, "r2SCAN": {"vacuum_step_hafnia_less_silica_eV": -1.551, "slab_gap_eV": 3.859, "highest_filled_state_shares": {"O": 0.94, "Si": 0.03, "Hf": 0.01, "Sm": 0.02}, "lowest_empty_state_shares": {"O": 0.39, "Si": 0.0, "Hf": 0.61, "Sm": 0.0}, "threshold_shift_V": 0.05, "largest_force_left_eV_per_angstrom": 0.256, "dopants": {"Sm": {"effective_coordination_number": 5.87, "oxygen_bond_angstrom": 2.333, "share_of_its_oxygens_on_Si": 0.45, "share_of_its_oxygens_on_Hf": 0.58}}, "Si_O_Si_bridges": 40, "oxygens_on_one_Si": 16, "O_O_bonds": 0}, "structure_from_the_learned_potentials": {"cell_angstrom": [10.5, 10.5, 29.0], "elements": "O Si O O O O Si O O O Si O O O Si O O Si O Si O Si O O O Si O Si Si O Si Si O O O O Si O O O O O Si O O O O O Si Si Si Si O O O O O O O O Si O O Si Si Si O O Si O Si O O Hf O Hf Hf Hf Hf O Hf O Hf Hf O O Hf O Hf O Hf O Hf O O Hf O O O Hf O Hf O O O O O O O O O O Hf O O O O O O O O O O O Hf Hf Hf O Hf O O Hf O O O O Hf O Hf O Hf O O O Sm O O Sm O O O Sm Sm O Sm O O Sm O O Sm O Sm O", "tags": "01010000100110100100010101110100001000111101111011010101101111101001001111221122122112121211222211111221222112212122211112221221111212111222212111111111111111111111", "positions_angstrom": [[2.121, 7.28, 5.046], [6.884, 9.844, 9.293], [10.264, 1.556, 7.781], [1.715, 9.449, 13.749], [2.691, 8.242, 7.535], [8.355, 8.876, 6.6], [4.831, 10.38, 5.93], [0.05, 10.174, 5.82], [1.132, 1.063, 12.108], [6.27, 8.581, 8.168], [0.687, 0.964, 6.557], [3.852, 10.309, 12.245], [1.327, 2.632, 9.821], [10.127, 7.461, 5.417], [1.7, 7.661, 11.167], [0.096, 8.623, 7.833], [5.405, 4.219, 6.196], [5.84, 4.805, 9.754], [1.073, 3.748, 7.386], [0.381, 2.865, 8.54], [3.674, 9.359, 5.351], [7.986, 2.387, 9.643], [3.021, 3.514, 5.523], [0.07, 3.364, 12.036], [0.8, 4.905, 5.062], [6.592, 7.249, 14.446], [8.485, 7.306, 12.071], [5.935, 0.667, 15.064], [0.868, 6.426, 5.63], [6.805, 3.548, 9.51], [1.425, 3.586, 5.81], [3.498, 0.993, 8.152], [4.831, 1.484, 5.456], [4.603, 10.494, 7.522], [7.388, 0.989, 8.958], [6.742, 6.724, 6.439], [9.913, 8.779, 6.371], [4.023, 2.496, 7.754], [3.384, 0.759, 9.734], [2.686, 3.12, 11.99], [1.182, 9.208, 11.138], [8.012, 9.28, 10.236], [6.857, 8.356, 6.682], [4.496, 4.424, 10.63], [3.297, 7.67, 11.489], [9.339, 3.218, 9.14], [6.44, 5.976, 10.799], [1.055, 6.288, 7.248], [4.275, 3.296, 11.835], [7.649, 5.983, 11.945], [1.317, 7.613, 8.138], [0.83, 10.032, 12.485], [0.813, 2.128, 5.407], [0.921, 6.815, 12.277], [2.126, 0.716, 7.3], [5.022, 1.954, 11.383], [7.106, 0.544, 16.241], [6.137, 9.443, 5.686], [8.299, 2.102, 11.257], [1.462, 7.129, 9.647], [4.455, 0.486, 10.941], [8.441, 4.643, 11.704], [4.798, 4.088, 13.132], [5.452, 5.758, 6.809], [8.973, 3.225, 12.286], [3.242, 7.932, 6.018], [4.287, 6.706, 6.202], [5.634, 10.069, 10.349], [4.372, 2.923, 6.211], [5.309, 5.519, 8.416], [1.291, 2.517, 11.457], [0.849, 1.721, 16.642], [4.257, 9.833, 20.363], [5.925, 3.312, 19.816], [2.569, 3.402, 21.933], [4.319, 4.817, 22.419], [0.618, 0.678, 18.249], [9.774, 3.222, 19.779], [4.319, 10.064, 22.432], [6.073, 5.929, 22.139], [2.716, 3.259, 19.78], [9.568, 3.399, 21.937], [0.819, 4.814, 22.419], [9.671, 8.534, 19.727], [7.88, 9.508, 20.077], [2.568, 0.677, 22.136], [7.847, 5.343, 18.071], [4.318, 8.69, 23.904], [2.172, 5.731, 15.256], [7.815, 3.441, 23.892], [7.664, 0.219, 18.094], [1.578, 3.812, 14.983], [9.57, 2.148, 23.521], [2.568, 8.65, 21.949], [4.315, 3.445, 23.89], [0.82, 10.062, 22.432], [3.884, 4.625, 15.944], [3.438, 2.211, 18.006], [0.695, 9.87, 20.274], [0.83, 5.84, 18.507], [7.985, 4.676, 16.214], [7.821, 4.814, 22.422], [0.818, 6.248, 23.95], [4.314, 2.024, 20.305], [4.319, 1.006, 23.949], [6.066, 3.404, 21.935], [6.066, 8.652, 21.949], [0.779, 4.609, 20.307], [7.875, 4.241, 20.026], [0.82, 1.004, 23.951], [0.822, 3.443, 23.89], [0.114, 5.918, 15.103], [2.569, 7.395, 23.528], [6.405, 1.575, 18.94], [7.824, 6.248, 23.952], [9.569, 0.671, 22.141], [6.071, 0.677, 22.138], [3.873, 7.44, 19.218], [1.988, 6.628, 17.017], [9.632, 9.695, 18.045], [1.012, 7.393, 19.753], [9.57, 5.927, 22.134], [9.567, 8.648, 21.947], [4.319, 6.25, 23.948], [4.458, 0.644, 18.798], [7.818, 10.062, 22.434], [6.069, 2.152, 23.519], [6.488, 6.698, 18.474], [2.531, 8.736, 19.818], [9.147, 1.626, 18.725], [5.838, 9.745, 18.19], [2.57, 2.153, 23.518], [2.52, 10.184, 18.375], [2.568, 5.929, 22.134], [1.018, 2.092, 19.675], [4.372, 4.612, 20.247], [3.71, 9.059, 13.749], [7.819, 1.003, 23.954], [9.57, 7.395, 23.528], [0.819, 8.69, 23.904], [6.071, 7.398, 23.53], [9.283, 6.775, 18.733], [7.814, 8.689, 23.906], [7.941, 8.08, 14.56], [7.691, 9.532, 12.387], [5.83, 6.521, 15.647], [5.61, 8.066, 13.348], [5.895, 8.262, 19.75], [3.26, 7.002, 14.143], [9.922, 4.32, 18.05], [9.811, 9.718, 12.955], [4.392, 5.8, 17.837], [10.016, 7.521, 13.727], [5.224, 2.144, 15.32], [4.526, 6.254, 12.388], [6.819, 5.86, 13.411], [6.023, 4.212, 18.019], [2.987, 2.505, 15.913], [2.469, 4.642, 18.401], [6.604, 0.41, 13.638], [6.037, 4.229, 15.145], [4.575, 10.158, 15.185], [9.946, 3.749, 15.561], [8.683, 3.116, 13.857]]}, "structure_after_r2SCAN": {"cell_angstrom": [10.5, 10.5, 29.0], "elements": "O Si O O O O Si O O O Si O O O Si O O Si O Si O Si O O O Si O Si Si O Si Si O O O O Si O O O O O Si O O O O O Si Si Si Si O O O O O O O O Si O O Si Si Si O O Si O Si O O Hf O Hf Hf Hf Hf O Hf O Hf Hf O O Hf O Hf O Hf O Hf O O Hf O O O Hf O Hf O O O O O O O O O O Hf O O O O O O O O O O O Hf Hf Hf O Hf O O Hf O O O O Hf O Hf O Hf O O O Sm O O Sm O O O Sm Sm O Sm O O Sm O O Sm O Sm O", "tags": "01010000100110100100010101110100001000111101111011010101101111101001001111221122122112121211222211111221222112212122211112221221111212111222212111111111111111111111", "positions_angstrom": [[2.121, 7.28, 5.046], [6.921, 9.829, 9.202], [10.264, 1.556, 7.781], [1.813, 9.41, 13.766], [2.691, 8.242, 7.535], [8.355, 8.876, 6.6], [4.831, 10.38, 5.93], [0.05, 10.174, 5.82], [1.216, 1.009, 12.138], [6.27, 8.581, 8.168], [0.687, 0.964, 6.557], [3.863, 10.384, 12.2], [1.29, 2.587, 9.831], [10.127, 7.461, 5.417], [1.672, 7.641, 11.2], [0.096, 8.623, 7.833], [5.405, 4.219, 6.196], [5.922, 4.748, 9.662], [1.073, 3.748, 7.386], [0.381, 2.865, 8.54], [3.674, 9.359, 5.351], [8.009, 2.328, 9.5], [3.021, 3.514, 5.523], [0.04, 3.212, 12.102], [0.8, 4.905, 5.062], [6.629, 7.198, 14.252], [8.7, 7.204, 12.002], [6.065, 0.579, 14.752], [0.868, 6.426, 5.63], [6.828, 3.478, 9.372], [1.425, 3.586, 5.81], [3.498, 0.993, 8.152], [4.831, 1.484, 5.456], [4.603, 10.494, 7.522], [7.386, 0.954, 8.805], [6.742, 6.724, 6.439], [9.913, 8.779, 6.371], [4.023, 2.496, 7.754], [3.402, 0.708, 9.72], [2.735, 3.056, 11.888], [1.029, 9.137, 11.213], [8.134, 9.248, 10.02], [6.857, 8.356, 6.682], [4.549, 4.379, 10.488], [3.278, 7.813, 11.438], [9.337, 3.241, 9.073], [6.596, 5.924, 10.64], [1.055, 6.288, 7.248], [4.32, 3.246, 11.681], [7.802, 5.929, 11.804], [1.317, 7.613, 8.138], [0.861, 10.003, 12.567], [0.813, 2.128, 5.407], [1.032, 6.736, 12.378], [2.126, 0.716, 7.3], [5.11, 1.943, 11.215], [7.376, 0.531, 15.759], [6.137, 9.443, 5.686], [8.328, 1.979, 11.095], [1.436, 7.132, 9.664], [4.528, 0.458, 10.883], [8.494, 4.533, 11.545], [4.862, 4.026, 12.956], [5.452, 5.758, 6.809], [8.913, 3.1, 12.159], [3.242, 7.932, 6.018], [4.287, 6.706, 6.202], [5.722, 10.031, 10.327], [4.372, 2.923, 6.211], [5.309, 5.519, 8.416], [1.303, 2.454, 11.461], [0.888, 1.671, 16.109], [4.391, 9.876, 19.8], [6.096, 3.286, 19.263], [2.73, 3.395, 21.382], [4.48, 4.809, 21.868], [0.812, 0.626, 17.755], [9.951, 3.198, 19.285], [4.48, 10.057, 21.882], [6.234, 5.921, 21.588], [2.824, 3.255, 19.188], [9.729, 3.392, 21.386], [0.98, 4.807, 21.868], [9.863, 8.514, 19.199], [8.097, 9.569, 19.564], [2.73, 0.669, 21.586], [8.054, 5.322, 17.597], [4.479, 8.683, 23.353], [2.417, 5.668, 14.987], [7.976, 3.434, 23.341], [7.876, 0.211, 17.629], [1.614, 3.888, 14.462], [9.731, 2.141, 22.97], [2.729, 8.643, 21.398], [4.477, 3.437, 23.339], [0.981, 10.055, 21.882], [3.968, 4.504, 15.521], [3.436, 2.11, 17.47], [0.868, 9.86, 19.74], [0.928, 5.885, 17.757], [8.246, 4.915, 15.694], [7.982, 4.807, 21.871], [0.98, 6.241, 23.399], [4.463, 2.038, 19.704], [4.481, 0.998, 23.398], [6.227, 3.397, 21.384], [6.228, 8.645, 21.398], [0.936, 4.611, 19.747], [8.029, 4.218, 19.556], [0.981, 0.997, 23.4], [0.983, 3.436, 23.339], [0.379, 5.955, 15.553], [2.73, 7.388, 22.977], [6.578, 1.54, 18.443], [7.986, 6.241, 23.402], [9.73, 0.664, 21.59], [6.232, 0.67, 21.588], [4.057, 7.386, 18.908], [2.492, 6.777, 16.682], [9.843, 9.652, 17.51], [1.161, 7.394, 19.092], [9.732, 5.919, 21.584], [9.728, 8.641, 21.397], [4.48, 6.242, 23.397], [4.609, 0.639, 18.224], [7.979, 10.055, 21.884], [6.231, 2.145, 22.969], [6.644, 6.564, 18.061], [2.698, 8.695, 19.261], [9.328, 1.604, 18.207], [6.023, 9.755, 17.622], [2.731, 2.146, 22.967], [2.666, 10.1, 17.79], [2.729, 5.922, 21.583], [1.164, 2.045, 19.184], [4.502, 4.586, 19.618], [3.808, 9.002, 13.59], [7.981, 0.996, 23.403], [9.732, 7.388, 22.977], [0.98, 8.683, 23.353], [6.232, 7.39, 22.979], [9.408, 6.786, 18.206], [7.976, 8.681, 23.355], [7.962, 8.024, 14.496], [7.81, 9.467, 12.201], [5.809, 6.474, 15.397], [5.739, 8.055, 13.109], [6.101, 8.263, 19.219], [3.433, 6.981, 13.925], [10.003, 4.245, 17.575], [9.869, 9.749, 13.13], [4.538, 5.773, 17.424], [10.106, 7.508, 13.955], [5.343, 2.008, 15.063], [4.605, 6.232, 12.128], [6.904, 5.84, 13.212], [6.285, 4.075, 17.408], [3.05, 2.394, 15.298], [2.404, 4.483, 17.683], [6.566, 0.396, 13.258], [6.282, 4.071, 14.886], [4.77, 10.029, 15.002], [10.087, 3.542, 15.268], [8.433, 2.976, 13.679]]}, "notes_on_the_results": {"known_limit": "Where our DFT code holds a lanthanide's 4f shell in the core, it uses pslibrary's PAW files with an added f projector. That projector was set by agreement with VASP, so a repeat in VASP isn't wholly independent. "}, "run_times": ["melt and quench of 2 cells with the learned potential PET-MAD, 64 runs (164 atoms): 2,172 to 5,386 s each on 4 vCPUs (AMD EPYC, Intel Xeon).", "r²SCAN relaxation in our DFT code, 128 runs (164 atoms): 154 to 1,190 s each on 16 vCPUs (AMD EPYC, Intel Xeon).", "HSE06 single point in our DFT code, 4 runs (164 atoms): 457 to 624 s each on 16 vCPUs (AMD EPYC)."]}